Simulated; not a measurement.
{"formula": "Sc7In", "space_group": "Fm-3m", "property": "optical response and colour of a metal", "method": {"name": "r²SCAN", "program": "dft", "known_error": "In our tests on 21 metals, its reflectance near 633 nm missed the measured one by 4 percentage points in the median, but by 19 to 28 in copper, TiN and AuAl₂, and in an earlier test by 38 in VN."}, "notes": ["The spectrum is that of independent particles, without local fields or spin–orbit coupling. The free electrons' damping isn't calculated, but taken as 0.1 eV. The transitions between bands are smeared by 0.1 eV, and their lifetimes, which would smooth peaks and dips, are left out.", "A reflectance is a flat surface's at normal incidence, and the colour is that of its mirror reflection in daylight. They and ε are means over polarisations. The film is free-standing and has that mean ε, and the sunlight is AM1.5G. The sphere is far smaller than the wavelength, and a value for a range is a mean over photon energy. The dip is the lowest clear local minimum from 390 to 750 nm, and its place is only rough.", "The lowest plasmon is taken as the first energy at which ε₁ rises through zero with an ε₂ under 2, or under 5 if that zero is sharp. The strongest peak of energy loss can lie far higher. Over 8 eV ε₁ often grazes zero, so the plasmon can be many eV wide, and another zero could have counted. Its energy hasn't been tested against measurement."], "values": {"unscreened_plasma_energy_of_free_electrons_eV": 2.34, "lowest_plasmon_eV": 12.87, "interband_onset_eV": null, "reflectance_percent": {"450 nm": 42, "550 nm": 50, "633 nm": 60, "650 nm": 62}, "permittivity_at_633_nm": {"ε1": -6.7, "ε2": 11}, "dip_in_reflectance": {"wavelength_nm": 470, "reflectance_percent": 39}, "interband_ε2": {"0.5 eV": 86, "0.75 eV": 64, "1 eV": 42, "1.25 eV": 29, "1.5 eV": 21, "2 eV": 10, "3 eV": 9.4, "5 eV": 6.3}, "plasmonic_quality_−ε1/ε2_at_633_nm": 0.62, "colour_CIELAB": {"L*": 77, "a*": 3, "b*": 10, "C*": 10}, "sunlight_absorbed_by_an_opaque_piece_percent": 40, "daylight_through_a_10_nm_film_percent": 40, "absorption_of_a_small_sphere_in_water_um2_per_um3": {"400 to 700 nm": 25, "700 to 1350 nm": 5.5}, "mean_interband_ε2_from_800_to_2500_nm": 46}, "structure": {"cell": {"a": 9.185}, "sites": [["Sc", "4a", 0, 0, 0], ["Sc", "24d", 0, 0.25, 0.25], ["In", "4b", 0.5, 0.5, 0.5]], "relaxed_in": "r²SCAN", "starting_structure": "a calculated one from the Alexandria database"}, "ground_state": {"method": "r²SCAN", "program": "dft", "energy_above_hull_meV_per_atom": 99, "magnetic_order": "none"}, "notes_on_the_results": {"notes": ["The mean ε₁ first rises through zero at 0.24 eV, but with an ε₂ of 113 that is too damped to count as a plasmon. The lowest zero that is sharp, or has little loss, is the plasmon at 12.87 eV.", "Up to 8 eV, the mean ε₂ of the transitions between bands has a local peak of 8.1 at 6.0 eV. It is already over 1 at 0.3 eV, the lowest energy that is looked at, so no onset is given. A clear window, in which it stays under 1 just above the plasmon, is looked for only where the plasmon lies under 5 eV.", "Between 0.5 and 5 eV, a small sphere of it in water absorbs with its most prominent peak at 2.52 eV, where its cross-section for each volume is 32 μm² per μm³ and ε is −1.7 + 8.1i. By 5 eV that cross-section has risen further, to 76. The sphere's plasmon needs ε₁ near −3.5 and a small ε₂."]}, "run_times": {"this_property": ["r²SCAN single point with independent-particle optics (8 atoms, 7×7×7 k-mesh, 138 bands, k·p interpolation between the k-points): 49 s on 4 vCPUs (AMD EPYC)."]}}